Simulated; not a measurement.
{"formula": "BaB4O7", "space_group": "Pnma", "property": "Bader charges", "method": {"name": "r²SCAN, with Bader's analysis of the density", "program": "our DFT code", "known_error": "In our tests on over 100 crystals, our DFT code's and VASP's mean charges of an element differed by 0.01 e in the median, and by about 0.3 e at most, in perchlorates, where our DFT code's match a calculation with all the electrons."}, "notes": ["A Bader charge is not an oxidation state: in a salt it's usually smaller, and in an alloy it also counts how the atoms share the space.", "Our own script averages the atoms' charges, and gives any maximum of the density on a bond between two like atoms of a non-metal or metalloid to those atoms.", "The remaining notes are on the crystal's structure and ground state.", "The measured crystal that matches it was made under high pressure, and may be only metastable at normal pressure.", "The gap in r²SCAN is typically 20 to 30% too narrow, by our tests."], "values": {"mean_charges_e": {"Ba": 1.66, "B": 2.44, "O": -1.63}, "mean_basin_volumes_Å3": {"Ba": 21.0, "B": 1.2, "O": 11.6}}, "structure": {"cell": {"a": 9.014, "b": 10.997, "c": 4.306}, "sites": [["Ba", "4c", 0.1473, 0.25, 0.2297], ["B", "8d", 0.0894, 0.6264, 0.2062], ["B", "8d", 0.1578, 0.0005, 0.7216], ["O", "4c", 0.3665, 0.25, 0.7861], ["O", "8d", 0.0634, 0.1045, 0.7041], ["O", "8d", 0.1089, 0.6059, 0.8748], ["O", "8d", 0.1957, 0.538, 0.3777]], "relaxed_in": "r²SCAN", "starting_structure": "a measured one from the Crystallography Open Database"}, "ground_state": {"method": "r²SCAN", "program": "our DFT code", "energy_above_hull_meV_per_atom": 0, "magnetic_order": "none"}, "run_times": {"this_property": ["Our DFT code, r²SCAN single point with Bader charges (48 atoms, 96 k-points): 39 s on 16 vCPUs (AMD EPYC)."]}}